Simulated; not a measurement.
{"fragment": "Mo(C6H6)2", "formula": "MoC12H12", "covered_by": "CO*, 16 in the cell, or 9.1 a nm²", "abbreviations": {"C6H6": "benzene, C6H6"}, "face": "Mo(110)", "about": "Part of a network of reactions for the thermal atomic layer deposition of Mo on itself. The slab was cut from the crystal at rev-vdW-DF2's lattice (a = 3.149 Å), and is 6.7 Å thick, with its lowest 50% of atoms held. In rev-vdW-DF2's tests of this slab with Cl, CO and an adatom, a finer k-mesh than the energies' moved an energy of adsorption by up to 0.03 eV (1.5%), a wider cell (where the site was the same) by 0.02 eV (0.8%), and more held layers by 0.02 eV (0.9%), where the percentages are of those energies' mean size. ", "method": "Plane-wave PAW DFT in our DFT code. rev-vdW-DF2 made the structures and vibrations, from starts that learned potentials proposed, and r²SCAN+rVV10, optB88-vdW and RPBE are single points on those structures. optB88-vdW is close kin to rev-vdW-DF2, so their agreement shows little. RPBE has no dispersion, so it binds large fragments too weakly, to the slab and to each other. A star marks what is adsorbed. Energies are electronic, with no zero-point energy unless they say so. PET-MAD ran with D3 dispersion. The slab is Mo100, with its lowest 50 atoms held, in a cell of 1.75 nm² by 27.5 Å, with a dipole correction. Its k-mesh is 2×2 shifted for structures and 3×3 for energies, which are extrapolated from a Gaussian smearing of 0.2 eV. Each energy had a search for lower electronic states. rev-vdW-DF2's also tested for a magnet, and the other methods have spin only where it found one. In a bond or a structure the slab's atoms are marked (s) and the layer's (l), and z is from the slab's highest atom under the layer alone. Atoms count as bonded within 1.22 times the sum of their covalent radii plus 0.1 Å, and hollows of different stacking aren't told apart. Wavenumbers are with the slab held still, so by the reduced mass the stretch of a bond to one of its atoms is too low, by up to about half where that atom is much the lighter. The layer is held still too, so the stretch of a heavy atom's bond to one of its light atoms can be several times too low. The layer's copies are spectators, and whatever the equation names is added to them. Every structure has that same count, which stay whole on the slab but are arranged anew, and its energy is taken against the layer alone, as its own search arranged it, which needn't be the lowest way. What is added can squeeze the spectators into the rest of a small cell, which can cost more than on a wide face at this coverage. Only a metal atom that is added, bare or in a complex, may bond to spectators, and not if one of its ligands is their like. Any other bond to one counts as another species, and so as another step. Whether such a layer would form, or last at a process's temperature, isn't tested here.", "the_layer_alone_in_rev-vdW-DF2": {"copies_by_their_bonds": {"C to 1 Mo": 5, "C to 3 Mo": 4, "C to 2 Mo": 3, "C to 2 Mo; O to 1 Mo": 2, "C to 3 Mo; O to 1 Mo": 1, "C to 4 Mo; O to 2 Mo": 1}}, "known_errors": ["Against 9 binding energies of H, O and small molecules on Ru, Rh and Ir, derived from measurements, the mean absolute error was 0.33 eV (29% of the mean size) in rev-vdW-DF2, 0.49 (43%) in r²SCAN+rVV10, 0.33 (29%) in optB88-vdW and 0.29 (25%) in RPBE. In rev-vdW-DF2, all of them were too strong. RPBE's error is mostly that of NH₃ and two alkanes, which it binds too weakly or not at all. In rev-vdW-DF2, 7 differences between them of over 0.2 eV (0.61 on average) were 25% off, and 100% had the right sign. So rev-vdW-DF2 missed our pass mark (0.2 eV and 25%, with differences under 50% off and 85% right in sign). Trends between faces are barely tested. No measured case had a halogen, a precursor or a large ligand, or was on Mo or a compound.", "In all 26 whole reactions that were checked against tabulated enthalpies (of metal halides, carbonyls and RuO₄), all four methods put the way from the gaseous precursor to the film too far uphill, by a mean 1.6 to 1.9 eV a molecule (47% to 57% of the mean size). Their spread doesn't show this error, and how it's shared among the steps is unknown.", "That check is of clean faces. Among spectators only two values were checked, water's binding among O on Ru and CO's barrier to burning among O on Rh (with 0.44 of a layer, against the measured 0.5), and the mean absolute error was 0.18 eV (20% of the mean size) in rev-vdW-DF2, 0.33 (37%) in r²SCAN+rVV10, 0.18 (21%) in optB88-vdW and 0.27 (30%) in RPBE. These are too few for a pass.", "A lower arrangement may exist. A fragment that is no step's reactant has seldom had such a start.", "Of 161 random states and tops on covered faces, a search twice as long from another seed found one lower by over 0.1 eV for 29 (18%), by 1.12 eV at most, and only a higher one for 25. It found one for 1 of the 2 that had none.", "In 14 random cases with no spin in the narrower cells, VASP's r²SCAN+rVV10 gave the saddles' heights over their two ends within 0.008 eV of this program's on average (1.0% of their mean size), and 0.04 eV at worst."], "search": "The learned potential PET-MAD relaxed 56 starts, and then 32 changes to the lowest. The starts brought the free molecule down onto the layer or into a hole in it, or took its poses from the clean face, so a lower form may lie behind a barrier. Another learned potential relaxed the lowest again. DFT relaxed 5 of the proposed structures.", "reaction": "Mo(C6H6)2(g) → Mo(C6H6)2*", "its_energy_eV": {"covered": {"rev-vdW-DF2": -2.27, "r²SCAN+rVV10": -2.61, "optB88-vdW": -2.17, "RPBE": 0.72, "range": "3.33 eV, 171% of their mean size (0.44 eV without RPBE)", "signs": "differ, but only by RPBE's"}, "clean": {"rev-vdW-DF2": -2.0, "r²SCAN+rVV10": -2.25, "optB88-vdW": -1.86, "RPBE": -0.15}}, "rise_from_the_clean_face_eV": {"rev-vdW-DF2": -0.26, "r²SCAN+rVV10": -0.36, "optB88-vdW": -0.31, "RPBE": 0.87, "range": "1.23 eV, 273% of their mean size (0.10 eV without RPBE)", "signs": "differ, but only by RPBE's"}, "in_rev-vdW-DF2": {"bonded": "C to 2 Mo (×2); C to 1 Mo (×4)", "bonded_on_the_clean_face": "C to 3 Mo; C to 1 Mo (×5)", "bonds_to_the_slab_Å": {"C2–Mo(s)": [2.55, 2.61], "C4–Mo(s)": [2.37], "C6–Mo(s)": [2.5], "C8–Mo(s)": [2.5], "C10–Mo(s)": [2.37], "C12–Mo(s)": [2.53, 2.61]}, "own_bonds_Å": {"Mo1–C2": 2.3, "Mo1–C4": 2.24, "C2–C4": 1.47, "Mo1–C6": 2.27, "C4–C6": 1.46, "Mo1–C8": 2.27, "C6–C8": 1.45, "Mo1–C10": 2.24, "C8–C10": 1.46, "Mo1–C12": 2.31, "C2–C12": 1.49, "C10–C12": 1.47, "Mo1–C14": 2.3, "Mo1–C16": 2.31, "C14–C16": 1.42, "Mo1–C18": 2.27, "C16–C18": 1.42, "Mo1–C20": 2.29, "C18–C20": 1.43, "Mo1–C22": 2.31, "C20–C22": 1.41, "Mo1–C24": 2.27, "C14–C24": 1.43, "C22–C24": 1.43}, "bader_charge_e": 0.15, "bader_charges_e": {"Mo1": 1.18, "C2": -0.28, "C4": -0.28, "C6": -0.24, "C8": -0.24, "C10": -0.29, "C12": -0.28, "C14": -0.1, "C16": -0.1, "C18": -0.12, "C20": -0.1, "C22": -0.09, "C24": -0.12}, "work_function_eV": {"the_layer_alone": 6.41, "with_it": 4.94}, "moment_of_the_cell_μB": 0.33, "wavenumbers_cm-1": "36 44 45 86 91 105 140 160 203 302 318 323 342 354 361 389 407 421 443 478 549 556 587 598 619 751 761 777 782 809 827 842 856 866 873 888 907 910 924 941 956 959 984 994 1002 1062 1071 1109 1116 1129 1136 1261 1267 1315 1334 1336 1344 1351 1355 1417 1425 1442 1471 3074 3083 3088 3091 3095 3101 3101 3105 3107 3108 3126 3128", "to_the_nearest_spectators_Å": ["H5–O(l) 2.34", "H11–O(l) 2.38", "H13–C(l) 2.49"], "structure_Å": "Mo1 0.00 0.00 3.88; C2 -1.45 0.11 2.09; H3 -2.46 0.19 2.48; C4 -0.83 -1.22 2.18; H5 -1.43 -2.08 2.47; C6 0.63 -1.35 2.16; H7 1.06 -2.32 2.39; C8 1.47 -0.16 2.16; H9 2.53 -0.25 2.39; C10 0.86 1.17 2.17; H11 1.48 2.02 2.45; C12 -0.59 1.32 2.08; H13 -1.00 2.25 2.47; C14 -1.38 0.40 5.67; H15 -2.43 0.70 5.62; C16 -1.04 -0.97 5.69; H17 -1.83 -1.73 5.66; C18 0.33 -1.37 5.65; H19 0.59 -2.43 5.62; C20 1.35 -0.38 5.69; H21 2.40 -0.68 5.66; C22 1.02 1.00 5.70; H23 1.80 1.75 5.68; C24 -0.35 1.39 5.64; H25 -0.61 2.45 5.58; Mo(s) -1.24 -1.09 -0.15; Mo(s) -2.15 1.48 -0.01; Mo(s) 1.48 -1.07 -0.17; Mo(s) 0.57 1.49 -0.16; O(l) -0.70 -4.26 2.01; O(l) 3.85 2.24 2.27; C(l) -1.12 4.60 1.65"}, "doubts": ["Some of these results are doubtful; see the notes after them."], "notes_on_the_results": {"doubts": ["Mo(C6H6)2* had the program's warning on its electronic state: unconfirmed state."]}, "run_times": ["a search for a fragment's layers with the learned potential PET-MAD (166 atoms): 9,360 s on 16 vCPUs (AMD EPYC).", "anneals by molecular dynamics, and relaxations with a learned potential, and not DFT (132 atoms): 78 s on one shared H100.", "relaxations with a learned potential, and not DFT, 2 runs (132 to 157 atoms): 2 s each on one shared H100.", "rev-vdW-DF2 relaxation of a slab in our DFT code, 9 runs (132 to 157 atoms): 332 to 6,467 s each on 16 vCPUs (AMD EPYC, Intel Xeon).", "rev-vdW-DF2 single point on a slab in our DFT code, with a search for lower electronic states, 2 runs (132 atoms): 164 to 453 s each on 16 vCPUs (AMD EPYC, Intel Xeon).", "a search for a fragment's poses with the learned potential PET-MAD (125 atoms): 539 s on 16 vCPUs (AMD EPYC).", "a search for a fragment's poses among spectators with the learned potential PET-MAD (157 atoms): 985 s on 16 vCPUs (AMD EPYC).", "a run of our DFT code that needed more memory, 2 runs (132 to 157 atoms): 203 to 416 s each on 16 vCPUs (AMD EPYC, Intel Xeon).", "rev-vdW-DF2 single point on a slab in our DFT code, with a search for lower electronic states, 2 runs (132 to 157 atoms): 650 to 1,333 s each on 32 vCPUs (AMD EPYC, Intel Xeon).", "r²SCAN+rVV10 single point on a slab in our DFT code, with a search for lower electronic states (132 atoms): 353 s on 16 vCPUs (AMD EPYC).", "optB88-vdW single point on a slab in our DFT code, with a search for lower electronic states (132 atoms): 203 s on 16 vCPUs (Intel Xeon).", "RPBE single point on a slab in our DFT code, with a search for lower electronic states (132 atoms): 350 s on 16 vCPUs (Intel Xeon).", "rev-vdW-DF2 force constants of an adsorbate by finite differences in our DFT code, 5 runs (157 atoms): 1,293 to 2,813 s each on 16 vCPUs (AMD EPYC, Intel Xeon).", "r²SCAN+rVV10 single point on a slab in our DFT code, with a search for lower electronic states (157 atoms): 528 s on 32 vCPUs (Intel Xeon).", "optB88-vdW single point on a slab in our DFT code, with a search for lower electronic states (157 atoms): 647 s on 32 vCPUs (AMD EPYC).", "RPBE single point on a slab in our DFT code, with a search for lower electronic states (157 atoms): 221 s on 32 vCPUs (AMD EPYC)."]}